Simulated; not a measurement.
{"material": "amorphous SiO₂/largely crystalline HfO₂ with an oxide layer of 75% B and 25% Ba", "family": "dipole layers between amorphous silica and largely crystalline hafnia", "design": {"dopant": "B", "codopant": "Ba", "share": 25}, "added_cations_1e14_per_cm2": {"B": 5.44, "Ba": 1.81}, "method": "Learned potentials made this structure. NEP89 quenched the two films, and PET-MAD relaxed them, and then, with every mass set to 25 u, melted the middle of the stack at 5000 K, held it at 3200 K for 4.5 ps, cooled it to 1400 K in 9 ps and then to 100 K, and relaxed it. r²SCAN at 500 eV (PAW, Γ point, dipole correction) then relaxed it for up to 12 steps, towards 0.12 eV/Å. Atoms tagged 0 stayed where the potentials put them, and those tagged 2 moved as one body. The undoped stacks' and crystalline oxides' values were calculated beforehand in the DFT code, with the same PAW files. A threshold shift is the vacuum step of a blank, which is the same stack with a layer of HfO₂, less this stack's.", "check_against_measurements": "This method missed its check: for six elements, differences between mean shifts were 0.32 V off, where 0.25 was allowed and predicting no change gives 0.44. That supports a large change's direction, and not its size. The other quantities are unchecked. No measured shift was compared for B. No measured shift was compared for Ba.", "limits": "There is no silicon channel, gate metal or fixed charge, and the layer was put at the interface by hand. The potentials have no explicit long-range electrostatics. PET-MAD's energies favour large dipoles more than r²SCAN's do, so it probably exaggerates differences between layers. The slab's free faces can set its gap. The melt's height is fixed by an assumed volume for each oxide, which the added thickness mostly repeats.", "note": "This is one small glass. Its step scatters from glass to glass by 0.6 to 1.2 V, depending on the layer, so only the mean of many is a prediction. A state's shares are as the DFT code divides it among the atoms, and another division would give other shares.", "zero_of_the_shifts": "The blank only adds HfO₂ to HfO₂, which should shift nothing, yet its vacuum step lies 0.26 ± 0.05 V from that of the stack with no layer, for an unknown cause. So the zero of these shifts is unsure by about that much, and those from the blank were mostly more negative than the measured ones.", "threshold_shift_of_all_cells_V": {"mean": -0.662, "standard_error": 0.083, "cells": 128, "mean_from_the_stack_with_no_layer": -0.397}, "r2SCAN": {"vacuum_step_hafnia_less_silica_eV": -0.716, "slab_gap_eV": 3.937, "highest_filled_state_shares": {"O": 0.93, "Si": 0.01, "Hf": 0.0, "Ba": 0.03, "B": 0.03}, "lowest_empty_state_shares": {"O": 0.46, "Si": 0.01, "Hf": 0.49, "Ba": 0.02, "B": 0.01}, "threshold_shift_V": -0.65, "largest_force_left_eV_per_angstrom": 0.094, "dopants": {"B": {"effective_coordination_number": 3.06, "oxygen_bond_angstrom": 1.388, "share_of_its_oxygens_on_Si": 0.33, "share_of_its_oxygens_on_Hf": 0.56}, "Ba": {"effective_coordination_number": 4.21, "oxygen_bond_angstrom": 2.621, "share_of_its_oxygens_on_Si": 0.33, "share_of_its_oxygens_on_Hf": 0.56}}, "Si_O_Si_bridges": 44, "oxygens_on_one_Si": 8, "O_O_bonds": 0}, "structure_from_the_learned_potentials": {"cell_angstrom": [10.5, 10.5, 29.0], "elements": "O O O O O Si Si O Si Si Si Si O O O O O O Si O O O Si O Si Si O Si Si O O O O O O Si O O O O Si O O O O Si Si Si O O O Si Si Si O O O O O O O Si O O O Si O O Si Si O O Hf O O O Hf Hf O O O O Hf O O Hf O O Hf O Hf O O O Hf O O O O O Hf Hf O O O O O O O Hf O O O O O O O Hf Hf Hf Hf O O O O O Hf O O Hf Hf O O Hf Hf O O Hf Hf O Hf Hf O O O Ba O O O O O B O B O O B O O B B B Ba", "tags": "0001110111010010110000111011001110100011000101001010110000100111100011111221121121211121112222111222211222222112111211222111222222121121121112211111111111111111111", "positions_angstrom": [[0.65, 7.372, 8.637], [7.923, 1.244, 8.866], [8.606, 9.774, 5.853], [2.116, 3.057, 13.313], [3.107, 0.454, 10.644], [7.96, 6.722, 10.005], [7.054, 9.508, 6.295], [4.94, 6.898, 12.902], [8.08, 2.804, 9.191], [6.246, 6.208, 12.278], [3.577, 5.791, 7.228], [7.446, 7.5, 14.638], [9.646, 9.429, 8.16], [1.666, 3.479, 5.301], [9.071, 7.895, 10.174], [0.365, 2.667, 7.399], [1.887, 3.944, 10.688], [3.229, 6.191, 11.024], [6.63, 6.561, 7.031], [2.725, 1.775, 6.922], [2.504, 6.864, 6.629], [7.392, 6.573, 8.475], [1.22, 3.117, 11.885], [0.914, 1.584, 11.403], [5.497, 3.437, 10.958], [6.426, 0.661, 8.603], [5.635, 0.328, 9.971], [9.023, 4.036, 11.48], [10.016, 9.482, 6.592], [9.395, 3.806, 5.528], [9.282, 3.009, 10.235], [8.667, 5.417, 10.693], [7.865, 1.891, 14.152], [0.58, 0.2, 6.409], [5.026, 2.078, 11.746], [1.262, 1.297, 7.412], [8.175, 3.65, 7.841], [7.003, 2.709, 5.602], [6.728, 3.209, 9.97], [6.684, 7.029, 10.947], [0.353, 3.848, 6.252], [1.536, 0.612, 8.841], [5.041, 6.431, 7.319], [4.048, 3.975, 14.945], [3.737, 4.37, 6.482], [3.426, 6.757, 12.506], [5.783, 1.675, 5.911], [3.136, 2.977, 5.917], [7.898, 3.617, 12.512], [4.432, 2.27, 5.184], [0.207, 2.062, 15.782], [7.929, 3.869, 6.254], [3.076, 4.864, 10.11], [1.517, 0.404, 10.422], [6.676, 9.743, 7.868], [6.801, 7.912, 6.126], [5.627, 1.62, 7.545], [6.175, 0.134, 5.469], [5.822, 3.255, 16.4], [0.434, 5.36, 6.869], [0.163, 8.031, 6.176], [10.303, 8.573, 9.379], [0.661, 9.482, 10.488], [5.708, 4.754, 11.84], [7.362, 6.386, 13.429], [0.928, 6.899, 7.082], [2.892, 5.455, 8.659], [7.207, 5.324, 6.144], [4.614, 0.587, 11.196], [2.617, 4.342, 14.342], [4.295, 3.839, 9.972], [2.594, 5.747, 13.486], [0.223, 3.75, 16.784], [1.555, 0.127, 21.803], [10.3, 8.232, 23.813], [6.692, 1.412, 20.164], [7.05, 7.852, 18.416], [3.303, 1.544, 22.287], [9.081, 4.717, 16.307], [10.127, 1.332, 20.149], [6.804, 0.174, 23.758], [8.532, 6.327, 18.157], [10.301, 6.792, 22.29], [5.969, 8.207, 14.849], [7.983, 1.425, 17.968], [6.279, 2.509, 18.143], [5.051, 7.907, 22.0], [3.613, 6.564, 20.069], [1.514, 1.778, 19.51], [3.321, 1.348, 20.209], [5.052, 9.38, 23.388], [8.563, 5.379, 21.804], [3.302, 0.175, 23.759], [8.549, 7.905, 22.002], [2.689, 9.966, 17.075], [1.676, 8.118, 17.755], [10.428, 3.998, 12.304], [6.798, 8.233, 23.816], [5.052, 2.658, 21.996], [6.803, 5.423, 23.759], [5.052, 4.13, 23.387], [8.782, 5.029, 19.712], [2.047, 3.185, 18.105], [10.305, 5.424, 23.763], [3.302, 5.425, 23.761], [3.303, 8.235, 23.814], [8.563, 0.127, 21.804], [1.554, 5.377, 21.804], [10.304, 0.173, 23.761], [1.683, 1.072, 14.751], [10.1, 6.846, 16.545], [8.552, 2.656, 22.001], [10.196, 6.619, 20.068], [8.644, 8.506, 14.343], [3.158, 1.042, 15.916], [1.551, 7.905, 22.003], [6.952, 4.106, 19.334], [10.349, 7.639, 18.361], [3.3, 6.795, 22.289], [6.8, 6.794, 22.29], [1.552, 9.38, 23.389], [3.763, 9.19, 18.845], [4.991, 1.043, 18.058], [4.287, 3.86, 18.78], [5.057, 0.131, 21.803], [10.304, 2.983, 23.811], [8.552, 9.379, 23.389], [6.8, 2.984, 23.812], [1.555, 2.656, 21.999], [1.554, 4.129, 23.388], [8.369, 0.328, 19.6], [3.304, 2.983, 23.813], [6.92, 6.613, 20.178], [5.308, 5.362, 19.748], [6.801, 1.546, 22.288], [10.057, 3.884, 18.785], [6.218, 3.644, 14.105], [8.556, 4.129, 23.388], [3.455, 7.222, 18.199], [6.721, 9.393, 19.669], [4.951, 0.014, 19.708], [10.304, 1.542, 22.287], [5.053, 5.38, 21.802], [1.416, 0.37, 18.273], [6.259, 9.035, 17.007], [0.518, 7.65, 14.281], [5.421, 6.619, 18.102], [1.184, 9.86, 15.616], [2.792, 8.241, 12.726], [4.548, 9.918, 12.348], [2.371, 10.472, 13.202], [8.852, 6.065, 16.608], [7.694, 6.721, 16.056], [3.27, 9.565, 12.779], [1.462, 4.544, 15.418], [2.767, 5.38, 17.713], [3.063, 4.142, 18.177], [8.98, 9.082, 18.487], [4.042, 8.425, 16.312], [5.407, 8.559, 16.044], [5.394, 3.594, 15.164], [7.372, 2.992, 13.664], [8.533, 0.244, 15.697]]}, "structure_after_r2SCAN": {"cell_angstrom": [10.5, 10.5, 29.0], "elements": "O O O O O Si Si O Si Si Si Si O O O O O O Si O O O Si O Si Si O Si Si O O O O O O Si O O O O Si O O O O Si Si Si O O O Si Si Si O O O O O O O Si O O O Si O O Si Si O O Hf O O O Hf Hf O O O O Hf O O Hf O O Hf O Hf O O O Hf O O O O O Hf Hf O O O O O O O Hf O O O O O O O Hf Hf Hf Hf O O O O O Hf O O Hf Hf O O Hf Hf O O Hf Hf O Hf Hf O O O Ba O O O O O B O B O O B O O B B B Ba", "tags": "0001110111010010110000111011001110100011000101001010110000100111100011111221121121211121112222111222211222222112111211222111222222121121121112211111111111111111111", "positions_angstrom": [[0.65, 7.372, 8.637], [7.923, 1.244, 8.866], [8.606, 9.774, 5.853], [2.258, 3.008, 13.329], [3.119, 0.312, 10.64], [8.007, 6.659, 9.996], [7.054, 9.508, 6.295], [5.07, 6.912, 12.924], [8.13, 2.795, 9.197], [6.351, 6.128, 12.368], [3.577, 5.791, 7.228], [7.655, 7.303, 14.779], [9.646, 9.429, 8.16], [1.666, 3.479, 5.301], [9.058, 7.882, 10.152], [0.365, 2.667, 7.399], [2.129, 3.821, 10.699], [3.273, 6.179, 11.076], [6.63, 6.561, 7.031], [2.725, 1.775, 6.922], [2.504, 6.864, 6.629], [7.392, 6.573, 8.475], [1.382, 3.066, 11.905], [1.004, 1.551, 11.419], [5.564, 3.446, 10.999], [6.426, 0.661, 8.603], [5.644, 0.319, 9.967], [9.181, 3.999, 11.433], [10.016, 9.482, 6.592], [9.395, 3.806, 5.528], [9.392, 2.97, 10.176], [8.802, 5.376, 10.634], [8.343, 1.739, 14.026], [0.58, 0.2, 6.409], [4.952, 2.084, 11.679], [1.262, 1.297, 7.412], [8.175, 3.65, 7.841], [7.003, 2.709, 5.602], [6.843, 3.196, 10.078], [6.755, 6.871, 10.985], [0.353, 3.848, 6.252], [1.536, 0.612, 8.841], [5.041, 6.431, 7.319], [4.294, 3.765, 14.918], [3.737, 4.37, 6.482], [3.551, 6.716, 12.563], [5.783, 1.675, 5.911], [3.136, 2.977, 5.917], [8.093, 3.584, 12.513], [4.432, 2.27, 5.184], [0.422, 1.918, 15.985], [7.929, 3.869, 6.254], [3.188, 4.883, 10.109], [1.532, 0.363, 10.416], [6.676, 9.743, 7.868], [6.801, 7.912, 6.126], [5.627, 1.62, 7.545], [6.175, 0.134, 5.469], [6.036, 3.014, 16.423], [0.434, 5.36, 6.869], [0.163, 8.031, 6.176], [10.294, 8.565, 9.376], [0.654, 9.464, 10.474], [5.765, 4.654, 12.037], [7.484, 6.277, 13.498], [0.928, 6.899, 7.082], [2.892, 5.455, 8.659], [7.207, 5.324, 6.144], [4.615, 0.556, 11.189], [2.85, 4.212, 14.385], [4.52, 4.021, 9.914], [2.829, 5.659, 13.587], [0.523, 3.607, 16.947], [1.75, -0.076, 21.989], [10.494, 8.029, 23.999], [6.872, 1.27, 20.333], [7.263, 7.718, 18.66], [3.497, 1.341, 22.473], [9.361, 4.536, 16.525], [10.324, 1.153, 20.318], [6.999, -0.029, 23.944], [8.722, 6.169, 18.323], [10.495, 6.589, 22.476], [6.169, 7.985, 15.028], [8.125, 1.242, 18.101], [6.435, 2.372, 18.236], [5.246, 7.704, 22.186], [3.804, 6.368, 20.244], [1.7, 1.72, 19.709], [3.512, 1.235, 20.392], [5.247, 9.177, 23.574], [8.758, 5.175, 21.99], [3.496, -0.029, 23.945], [8.743, 7.701, 22.188], [2.98, 9.898, 17.285], [1.878, 8.028, 17.982], [10.606, 4.011, 12.221], [6.993, 8.03, 24.002], [5.246, 2.455, 22.182], [6.998, 5.22, 23.945], [5.247, 3.926, 23.573], [9.0, 4.85, 19.872], [2.293, 3.084, 18.261], [10.499, 5.22, 23.949], [3.497, 5.222, 23.947], [3.497, 8.031, 24.0], [8.758, -0.076, 21.99], [1.749, 5.174, 21.99], [10.499, -0.031, 23.947], [1.874, 0.926, 14.934], [10.318, 6.694, 16.749], [8.747, 2.452, 22.187], [10.383, 6.437, 20.248], [8.854, 8.324, 14.523], [3.394, 0.924, 16.036], [1.746, 7.702, 22.189], [7.161, 3.947, 19.442], [10.559, 7.489, 18.563], [3.495, 6.592, 22.474], [6.994, 6.591, 22.476], [1.747, 9.176, 23.575], [3.987, 9.061, 19.058], [5.148, 0.888, 18.203], [4.552, 3.728, 18.851], [5.251, -0.072, 21.989], [10.499, 2.78, 23.997], [8.747, 9.175, 23.575], [6.995, 2.781, 23.998], [1.75, 2.452, 22.185], [1.749, 3.926, 23.574], [8.561, 0.197, 19.764], [3.499, 2.78, 23.999], [7.134, 6.427, 20.37], [5.527, 5.202, 19.923], [6.996, 1.342, 22.474], [10.32, 3.7, 18.995], [6.43, 3.211, 14.094], [8.75, 3.926, 23.574], [3.653, 7.101, 18.406], [6.908, 9.26, 19.864], [5.146, -0.089, 19.905], [10.498, 1.339, 22.473], [5.248, 5.177, 21.988], [1.701, 0.337, 18.439], [6.541, 8.832, 17.163], [0.776, 7.514, 14.561], [5.624, 6.507, 18.323], [1.451, 9.731, 15.824], [2.894, 8.188, 12.798], [4.61, 9.91, 12.364], [2.464, 10.418, 13.293], [9.076, 5.885, 16.782], [7.936, 6.444, 16.131], [3.352, 9.522, 12.83], [1.738, 4.377, 15.52], [3.015, 5.266, 17.818], [3.313, 4.029, 18.284], [9.2, 8.935, 18.719], [4.281, 8.3, 16.518], [5.644, 8.373, 16.23], [5.617, 3.304, 15.16], [7.679, 2.789, 13.618], [8.676, 0.137, 15.787]]}, "run_times": ["melt and quench of 2 cells with the learned potential PET-MAD, 64 runs (163 atoms): 2,264 to 5,945 s each on 4 vCPUs (AMD EPYC, Intel Xeon).", "r²SCAN relaxation, 128 runs (163 atoms): 100 to 1,123 s each on 16 vCPUs (AMD EPYC, Intel Xeon).", "HSE06 single point, 4 runs (163 atoms): 363 to 443 s each on 16 vCPUs (AMD EPYC)."]}